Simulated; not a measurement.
{"material": "amorphous SiO₂/largely crystalline HfO₂ with an oxide layer of 50% Bi and 50% La", "family": "dipole layers between amorphous silica and largely crystalline hafnia", "design": {"dopant": "La", "codopant": "Bi", "share": 50}, "added_cations_1e14_per_cm2": {"Bi": 3.63, "La": 3.63}, "method": "Learned potentials made this structure. NEP89 quenched the two films, and PET-MAD relaxed them, and then, with every mass set to 25 u, melted the middle of the stack at 5000 K, held it at 3200 K for 4.5 ps, cooled it to 1400 K in 9 ps and then to 100 K, and relaxed it. r²SCAN at 500 eV (PAW, Γ point, dipole correction) then relaxed it for up to 12 steps, towards 0.12 eV/Å. Atoms tagged 0 stayed where the potentials put them, and those tagged 2 moved as one body. The undoped stacks' and crystalline oxides' values were calculated beforehand in the DFT code, with the same PAW files. A threshold shift is the vacuum step of a blank, which is the same stack with a layer of HfO₂, less this stack's.", "check_against_measurements": "This method missed its check: for six elements, differences between mean shifts were 0.32 V off, where 0.25 was allowed and predicting no change gives 0.44. That supports a large change's direction, and not its size. The other quantities are unchecked. No measured shift was compared for Bi.", "limits": "There is no silicon channel, gate metal or fixed charge, and the layer was put at the interface by hand. The potentials have no explicit long-range electrostatics. PET-MAD's energies favour large dipoles more than r²SCAN's do, so it probably exaggerates differences between layers. The slab's free faces can set its gap. The melt's height is fixed by an assumed volume for each oxide, which the added thickness mostly repeats.", "note": "This is one small glass. Its step scatters from glass to glass by 0.6 to 1.2 V, depending on the layer, so only the mean of many is a prediction. A state's shares are as the DFT code divides it among the atoms, and another division would give other shares.", "zero_of_the_shifts": "The blank only adds HfO₂ to HfO₂, which should shift nothing, yet its vacuum step lies 0.26 ± 0.05 V from that of the stack with no layer, for an unknown cause. So the zero of these shifts is unsure by about that much, and those from the blank were mostly more negative than the measured ones.", "threshold_shift_of_all_cells_V": {"mean": -0.727, "standard_error": 0.077, "cells": 128, "mean_from_the_stack_with_no_layer": -0.463}, "r2SCAN": {"vacuum_step_hafnia_less_silica_eV": -0.95, "slab_gap_eV": 3.578, "highest_filled_state_shares": {"O": 0.94, "Si": 0.0, "Hf": 0.05, "Bi": 0.0, "La": 0.01}, "lowest_empty_state_shares": {"O": 0.42, "Si": 0.03, "Hf": 0.03, "Bi": 0.43, "La": 0.08}, "threshold_shift_V": -0.066, "largest_force_left_eV_per_angstrom": 0.115, "dopants": {"Bi": {"effective_coordination_number": 3.48, "oxygen_bond_angstrom": 2.153, "share_of_its_oxygens_on_Si": 0.57, "share_of_its_oxygens_on_Hf": 0.29}, "La": {"effective_coordination_number": 6.01, "oxygen_bond_angstrom": 2.437, "share_of_its_oxygens_on_Si": 0.24, "share_of_its_oxygens_on_Hf": 0.76}}, "Si_O_Si_bridges": 42, "oxygens_on_one_Si": 12, "O_O_bonds": 0}, "structure_from_the_learned_potentials": {"cell_angstrom": [10.5, 10.5, 30.0], "elements": "O Si O O O Si Si Si Si O O Si O O O O Si O O O O O O Si O Si O O O O O Si O O O O Si O O Si O O Si O Si Si O O O Si Si Si Si O Si Si O Si O O O Si Si O O O O O O O O O O Hf O O O Hf Hf Hf O O O Hf O O O O Hf Hf Hf Hf O Hf Hf O O O O O Hf Hf O O O Hf Hf Hf O O O O O O O Hf O O O O O O O Hf O O Hf Hf Hf O O Hf O O O O Hf O O O O O O Hf O Bi O O La O O Bi Bi O La O La O O O La O O Bi", "tags": "10011101111111000001100011010111011110101011100001010001110100000111000122221112212121111111212211222121222122221112111221121212211122112211221211111111111111111111", "positions_angstrom": [[4.57, 1.171, 12.339], [4.524, 10.298, 6.042], [1.972, 4.996, 6.588], [3.028, 0.001, 9.742], [1.501, 4.445, 10.629], [9.926, 2.03, 13.51], [3.104, 3.962, 7.158], [10.499, 6.93, 16.417], [4.762, 8.598, 11.629], [0.972, 8.891, 10.368], [10.03, 7.173, 17.999], [2.178, 9.84, 10.949], [3.11, 3.029, 13.106], [7.497, 2.751, 10.408], [4.598, 0.019, 7.68], [3.506, 0.895, 5.379], [0.924, 6.164, 7.053], [7.426, 4.479, 6.435], [9.435, 8.549, 8.752], [10.108, 2.554, 10.296], [5.58, 9.387, 12.809], [1.912, 10.171, 6.984], [0.801, 6.593, 8.622], [9.848, 1.529, 6.386], [1.634, 6.897, 16.642], [8.686, 6.037, 11.581], [3.828, 8.836, 5.818], [6.991, 1.406, 18.926], [4.62, 3.964, 6.491], [8.884, 1.483, 12.352], [4.134, 4.95, 11.008], [0.058, 7.73, 9.603], [3.237, 8.404, 8.336], [3.242, 2.563, 10.491], [5.348, 5.016, 13.485], [8.262, 6.728, 12.973], [3.147, 1.87, 11.957], [7.57, 10.186, 7.635], [7.387, 5.456, 10.748], [2.565, 8.672, 6.862], [3.66, 10.382, 14.484], [9.697, 3.078, 6.793], [8.75, 1.752, 10.742], [3.163, 8.85, 11.777], [4.326, 5.691, 12.431], [2.15, 1.126, 6.262], [9.974, 0.565, 7.699], [9.91, 5.659, 6.669], [6.497, 2.114, 7.022], [3.051, 4.14, 10.163], [7.138, 0.727, 6.452], [4.985, 0.191, 13.593], [8.919, 4.444, 7.141], [8.658, 4.427, 8.76], [4.135, 9.626, 8.965], [7.346, 4.22, 9.688], [5.176, 9.058, 10.095], [0.224, 3.702, 11.26], [6.092, 4.233, 8.637], [1.966, 0.681, 11.883], [2.488, 2.455, 7.158], [8.942, 10.105, 8.518], [6.124, 3.7, 7.094], [1.508, 7.546, 6.379], [8.492, 1.073, 5.607], [5.07, 7.083, 12.003], [8.67, 0.332, 9.965], [9.675, 7.026, 10.749], [3.309, 4.565, 8.623], [6.03, 0.002, 5.506], [0.724, 1.404, 5.529], [0.568, 2.92, 12.668], [3.562, 2.669, 22.803], [5.313, 3.786, 23.084], [0.066, 5.196, 22.603], [5.306, 5.157, 24.553], [1.842, 1.295, 20.757], [7.005, 0.139, 20.557], [7.103, 5.421, 20.375], [7.065, 1.203, 24.194], [7.063, 10.446, 22.612], [3.841, 9.421, 18.86], [1.812, 10.407, 24.566], [3.57, 0.148, 20.501], [7.06, 7.92, 22.795], [5.34, 9.252, 20.95], [10.232, 9.648, 18.934], [7.244, 8.254, 15.309], [0.017, 0.352, 20.534], [3.708, 5.307, 20.58], [1.96, 2.771, 19.239], [2.964, 5.554, 17.474], [3.551, 5.197, 22.603], [8.612, 2.733, 19.132], [8.816, 3.785, 23.087], [8.809, 5.16, 24.554], [5.273, 1.32, 20.711], [5.295, 4.011, 20.966], [8.818, 10.407, 24.564], [5.313, 10.408, 24.567], [5.31, 9.038, 23.094], [5.309, 2.671, 19.133], [3.56, 10.445, 22.61], [3.909, 4.228, 18.82], [0.065, 2.67, 22.805], [3.556, 6.448, 24.188], [1.813, 3.787, 23.091], [8.654, 8.167, 19.218], [0.064, 10.448, 22.606], [0.059, 7.922, 22.798], [5.316, 2.35, 24.614], [1.805, 7.6, 24.618], [8.717, 4.036, 20.836], [5.264, 6.582, 20.528], [1.812, 9.274, 20.845], [3.564, 1.2, 24.194], [4.492, 7.006, 17.537], [5.461, 2.2, 17.038], [6.982, 9.362, 18.878], [1.816, 2.35, 24.621], [5.311, 7.598, 24.616], [6.88, 4.641, 15.821], [8.732, 1.322, 20.719], [7.058, 6.45, 24.183], [8.693, 9.29, 20.958], [7.056, 5.196, 22.599], [5.378, 8.023, 19.111], [8.811, 9.038, 23.09], [0.065, 1.199, 24.194], [3.501, 1.581, 18.878], [1.459, 4.33, 18.041], [8.712, 4.066, 16.21], [7.067, 2.671, 22.8], [8.806, 7.6, 24.615], [2.462, 6.498, 19.466], [1.989, 4.038, 20.855], [1.809, 9.038, 23.091], [3.558, 7.921, 22.804], [7.072, 6.858, 18.764], [6.866, 3.985, 18.983], [1.81, 5.158, 24.565], [8.814, 2.35, 24.621], [10.172, 8.225, 15.496], [0.059, 6.452, 24.188], [0.094, 2.027, 19.11], [8.722, 8.59, 13.969], [2.496, 2.494, 15.61], [9.251, 3.042, 14.544], [5.785, 6.568, 15.352], [2.893, 5.93, 13.15], [0.186, 0.8, 14.236], [6.929, 0.728, 16.772], [1.903, 0.572, 15.489], [9.951, 5.599, 15.726], [1.751, 8.567, 18.545], [9.293, 4.38, 18.15], [0.074, 5.378, 19.947], [3.634, 4.92, 15.714], [6.095, 0.947, 14.496], [9.615, 4.726, 11.798], [5.023, 3.11, 14.895], [8.799, 6.674, 20.538], [8.459, 2.182, 17.015], [1.903, 4.404, 14.316]]}, "structure_after_r2SCAN": {"cell_angstrom": [10.5, 10.5, 30.0], "elements": "O Si O O O Si Si Si Si O O Si O O O O Si O O O O O O Si O Si O O O O O Si O O O O Si O O Si O O Si O Si Si O O O Si Si Si Si O Si Si O Si O O O Si Si O O O O O O O O O O Hf O O O Hf Hf Hf O O O Hf O O O O Hf Hf Hf Hf O Hf Hf O O O O O Hf Hf O O O Hf Hf Hf O O O O O O O Hf O O O O O O O Hf O O Hf Hf Hf O O Hf O O O O Hf O O O O O O Hf O Bi O O La O O Bi Bi O La O La O O O La O O Bi", "tags": "10011101111111000001100011010111011110101011100001010001110100000111000122221112212121111111212211222121222122221112111221121212211122112211221211111111111111111111", "positions_angstrom": [[4.614, 1.12, 12.278], [4.524, 10.298, 6.042], [1.972, 4.996, 6.588], [3.017, -0.038, 9.748], [1.506, 4.338, 10.613], [9.953, 1.776, 13.417], [3.104, 3.962, 7.158], [10.114, 6.582, 16.311], [4.785, 8.476, 11.539], [0.957, 8.847, 10.386], [9.665, 6.743, 17.907], [2.185, 9.762, 10.946], [3.088, 2.973, 12.982], [7.456, 2.712, 10.37], [4.598, 0.019, 7.68], [3.506, 0.895, 5.379], [0.924, 6.164, 7.053], [7.426, 4.479, 6.435], [9.435, 8.549, 8.752], [10.054, 2.51, 10.233], [5.647, 9.289, 12.664], [1.912, 10.171, 6.984], [0.801, 6.593, 8.622], [9.848, 1.529, 6.386], [1.247, 6.436, 16.491], [8.71, 5.964, 11.581], [3.828, 8.836, 5.818], [6.584, 0.982, 18.814], [4.62, 3.964, 6.491], [8.822, 1.394, 12.292], [4.163, 4.79, 11.042], [0.04, 7.707, 9.604], [3.237, 8.404, 8.336], [3.245, 2.467, 10.398], [5.278, 4.976, 13.561], [8.285, 6.658, 12.955], [3.174, 1.788, 11.872], [7.57, 10.186, 7.635], [7.399, 5.39, 10.773], [2.565, 8.672, 6.862], [3.759, 10.308, 14.406], [9.697, 3.078, 6.793], [8.702, 1.714, 10.704], [3.195, 8.763, 11.726], [4.316, 5.612, 12.435], [2.15, 1.126, 6.262], [9.974, 0.565, 7.699], [9.91, 5.659, 6.669], [6.497, 2.114, 7.022], [3.064, 4.063, 10.149], [7.138, 0.727, 6.452], [5.05, 0.066, 13.465], [8.919, 4.444, 7.141], [8.658, 4.427, 8.76], [4.135, 9.626, 8.965], [7.342, 4.194, 9.681], [5.198, 9.008, 10.032], [0.214, 3.603, 11.226], [6.092, 4.233, 8.637], [2.011, 0.594, 11.89], [2.488, 2.455, 7.158], [8.942, 10.105, 8.518], [6.124, 3.7, 7.094], [1.508, 7.546, 6.379], [8.492, 1.073, 5.607], [5.058, 6.96, 11.88], [8.628, 0.291, 9.951], [9.657, 6.956, 10.711], [3.309, 4.565, 8.623], [6.03, 0.002, 5.506], [0.724, 1.404, 5.529], [0.543, 2.734, 12.584], [3.134, 2.196, 22.663], [4.884, 3.313, 22.944], [-0.363, 4.723, 22.462], [4.877, 4.684, 24.413], [1.429, 0.86, 20.647], [6.594, -0.295, 20.426], [6.683, 4.959, 20.23], [6.637, 0.73, 24.053], [6.634, 9.973, 22.472], [3.434, 9.008, 18.743], [1.383, 9.934, 24.425], [3.138, -0.28, 20.374], [6.631, 7.447, 22.654], [4.916, 8.8, 20.829], [9.822, 9.204, 18.795], [6.938, 8.018, 15.316], [-0.388, -0.111, 20.401], [3.301, 4.85, 20.45], [1.522, 2.32, 19.112], [2.568, 5.118, 17.372], [3.122, 4.724, 22.462], [8.205, 2.275, 19.028], [8.387, 3.312, 22.947], [8.38, 4.687, 24.414], [4.843, 0.865, 20.558], [4.868, 3.547, 20.825], [8.389, 9.934, 24.424], [4.884, 9.935, 24.427], [4.881, 8.565, 22.954], [4.891, 2.215, 18.967], [3.131, 9.972, 22.47], [3.522, 3.805, 18.681], [-0.364, 2.197, 22.664], [3.127, 5.975, 24.048], [1.384, 3.314, 22.95], [8.237, 7.736, 19.065], [-0.364, 9.974, 22.466], [-0.37, 7.448, 22.657], [4.888, 1.877, 24.473], [1.376, 7.127, 24.477], [8.292, 3.584, 20.713], [4.869, 6.119, 20.397], [1.379, 8.838, 20.693], [3.135, 0.728, 24.053], [4.043, 6.633, 17.485], [5.053, 1.759, 16.897], [6.565, 8.928, 18.759], [1.387, 1.877, 24.481], [4.882, 7.124, 24.475], [6.681, 4.12, 15.779], [8.323, 0.866, 20.605], [6.629, 5.977, 24.043], [8.278, 8.832, 20.814], [6.627, 4.723, 22.458], [4.965, 7.61, 19.039], [8.382, 8.565, 22.95], [-0.364, 0.726, 24.054], [3.057, 1.145, 18.722], [1.07, 3.86, 17.873], [8.526, 3.611, 16.133], [6.638, 2.198, 22.66], [8.377, 7.127, 24.474], [2.042, 6.043, 19.333], [1.569, 3.593, 20.716], [1.38, 8.565, 22.951], [3.13, 7.448, 22.663], [6.636, 6.423, 18.533], [6.458, 3.542, 18.84], [1.381, 4.685, 24.424], [8.385, 1.878, 24.48], [9.871, 7.965, 15.504], [-0.37, 5.979, 24.047], [-0.319, 1.545, 18.977], [8.44, 8.483, 14.01], [2.274, 2.268, 15.373], [9.366, 2.693, 14.57], [5.686, 6.179, 15.669], [2.846, 5.858, 13.077], [0.167, 0.448, 13.999], [6.562, 0.31, 16.617], [1.857, 0.323, 15.303], [9.456, 5.328, 15.604], [1.364, 8.14, 18.376], [8.949, 3.937, 18.088], [-0.328, 4.961, 19.834], [3.442, 4.621, 15.648], [6.194, 0.775, 14.369], [9.659, 4.664, 11.808], [4.867, 2.856, 14.77], [8.329, 6.234, 20.372], [8.105, 1.725, 16.908], [1.804, 4.31, 14.151]]}, "run_times": ["melt and quench of 2 cells with the learned potential PET-MAD, 64 runs (164 atoms): 2,328 to 7,603 s each on 4 vCPUs (AMD EPYC, Intel Xeon).", "r²SCAN relaxation, 128 runs (164 atoms): 131 to 1,027 s each on 16 vCPUs (AMD EPYC, Intel Xeon).", "HSE06 single point, 4 runs (164 atoms): 417 to 1,067 s each on 16 vCPUs (AMD EPYC, Intel Xeon)."]}